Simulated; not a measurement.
{"formula": "Sc2Ru3Ga5", "space_group": "C2/c", "property": "electric field gradients and quadrupole couplings", "method": {"name": "r²SCAN", "program": "dft", "known_error": "In our tests on 74 crystals, 83 quadrupole couplings of various elements lay typically 10% from the measured ones, and within 25% four times in five, though small ones can be far off."}, "notes": ["The gradients are for atoms at rest. Vzz is the tensor's principal value of largest size. A coupling is the size of eQVzz/h, for the isotope's tabulated quadrupole moment Q (Stone, IAEA, INDC(NDS)-0833, 2021). A site's number counts its element's sites in the structure's order."], "caution": "Some of these results are doubtful; see the notes after them.", "structure": {"cell": {"a": 10.291, "b": 11.308, "c": 5.651, "beta": 103.7}, "sites": [["Sc", "8f", 0.1128, 0.211, 0.0991], ["Ru", "4e", 0, 0.4695, 0.25], ["Ru", "8f", 0.1718, 0.1327, 0.569], ["Ga", "4e", 0, 0.994, 0.25], ["Ga", "8f", 0.1164, 0.3405, 0.607], ["Ga", "8f", 0.2027, 0.4499, 0.0442]], "relaxed_in": "r²SCAN", "starting_structure": "a calculated one from the Alexandria database"}, "values": {"sites": {"Sc": {"Vzz_1e21_V_per_m2": 3.26, "asymmetry": 0.64, "isotope": "45Sc", "quadrupole_coupling_size_MHz": 17.4, "highest_NQR_line_MHz": 3.56}, "Ru1": {"Vzz_1e21_V_per_m2": -6.59, "asymmetry": 0.5, "isotope": "101Ru", "quadrupole_coupling_size_MHz": 73.2, "highest_NQR_line_MHz": 21.0}, "Ru2": {"Vzz_1e21_V_per_m2": 3.46, "asymmetry": 0.49, "isotope": "101Ru", "quadrupole_coupling_size_MHz": 38.4, "highest_NQR_line_MHz": 11.0}, "Ga1": {"Vzz_1e21_V_per_m2": -3.49, "asymmetry": 0.95, "Vzz_axis": "along b", "isotope": "69Ga", "quadrupole_coupling_size_MHz": 14.4, "highest_NQR_line_MHz": 8.23}, "Ga2": {"Vzz_1e21_V_per_m2": -7.16, "asymmetry": 0.33, "Vzz_axis": "at 22° to its shortest bond (to Ru)", "isotope": "69Ga", "quadrupole_coupling_size_MHz": 29.6, "highest_NQR_line_MHz": 15.1}, "Ga3": {"Vzz_1e21_V_per_m2": -8.04, "asymmetry": 0.72, "Vzz_axis": "at 24° to its shortest bond (to Ru)", "isotope": "69Ga", "quadrupole_coupling_size_MHz": 33.2, "highest_NQR_line_MHz": 18.0}}}, "ground_state": {"method": "r²SCAN", "program": "dft", "energy_above_hull_meV_per_atom": 72, "magnetic_order": "none"}, "notes_on_the_results": {"notes": ["By Löwdin's projections, Ga1's p orbital along the axis of Vzz holds 0.86 electrons, and the two across it 0.73 each on average; Ga2's p orbital along the axis of Vzz holds 0.82 electrons, and the two across it 0.74 each on average; Ga3's p orbital along the axis of Vzz holds 0.82 electrons, and the two across it 0.70 each on average. These counts move charge from anions to cations, so they compare only between sites with like neighbours, and to about 0.03 electron. In our tests an imbalance of under 0.2 electron followed the gradient poorly.", "At Sc, Ru1 and Ru2, a coarser mesh of k-points may change the gradient by up to a quarter, or by 0.04 × 10²¹ V/m² where it is small.", "Where the asymmetry is near 1, Vzz's sign and axis say little."]}, "run_times": {"this_property": ["r²SCAN single point with electric field gradients, 2 runs (20 atoms): 45 s (324 k-points) and 80 s (726 k-points) on 16 vCPUs (Intel Xeon).", "r²SCAN single point (20 atoms, 324 k-points): 60 s on 16 vCPUs (Intel Xeon).", "Together these used 49 vCPU-minutes."]}}